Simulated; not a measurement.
{"formula": "BaZrO3", "space_group": "I4/mcm", "property": "point defect", "of": {"defect": "K on Ba's site"}, "method": {"name": "HSE06 supercell at one k-point, with the atoms held where r²SCAN left them after a search in PBEsol, and corrected for its size", "program": "VASP 6.6.1, with our DFT code for the band gap and the permittivities, and pydefect 0.10.1 for the correction", "known_error": "Only two deep acceptors' levels were checked, which were 0.06 and 0.13 eV deeper than measured; it binds localised holes less deeply than our study in r²SCAN, by up to 2 eV in the widest gaps."}, "notes": ["Charges from +1 to −1 were calculated, in a supercell of 60 atoms whose images lie 10.3 Å apart. There, at one mean-value k-point, away from Γ, VASP relaxed eight defect structures with PBEsol, and then, with r²SCAN, the best at each charge that the defect held. A relaxation stops, often at its first step in the second functional, once it is predicted to gain under 4 meV more in the first or 8 meV in the second, and that gain is counted. One that runs out of steps may have up to 50 meV left. The size correction (after Kumagai and Oba) uses a static permittivity of 53.", "This K has no valence electron left to give once the defect's charge is −1, so at +1 the further holes are on the host's atoms, some of which may have formed a new bond. Only the nearest neighbours are listed, so longer bonds may be left out.", "The remaining notes are on the crystal's structure and ground state.", "The gap in r²SCAN is typically 20 to 30% too narrow, by our tests."], "caution": "Some of these results are doubtful; see the notes after them.", "values": {"host_band_gap_eV": 4.7, "stable_charges": null, "transition_levels": [{"charges": "+1/-1", "above_valence_band_eV": null, "below_conduction_band_eV": null}]}, "structure": {"cell": {"a": 5.946, "c": 8.412}, "sites": [["Ba", "4b", 0, 0.5, 0.25], ["Zr", "4c", 0, 0, 0], ["O", "4a", 0, 0, 0.25], ["O", "8h", 0.2429, 0.7429, 0]], "relaxed_in": "r²SCAN", "starting_structure": "a calculated one from the Materials Project"}, "ground_state": {"method": "r²SCAN", "program": "our DFT code", "energy_above_hull_meV_per_atom": 0, "magnetic_order": "none"}, "notes_on_the_results": {"notes": ["VASP then ran HSE06 on three of the defect's structures and on the perfect cell, with the atoms held. Those are the states that were stable in r²SCAN or might become so, and the hybrid hasn't tested any other charge. The valence-band top is the perfect cell's highest level, moved by r²SCAN's step from its k-point to the true top, and the gap of 4.7 eV is HSE06's by our DFT code.", "The study in r²SCAN has these doubts. A hole traps itself beside it by 0.45 eV, and in the perfect crystal by 0.36 eV, so the defect hardly binds it, and the energy and levels at a charge of 0 aren't counted. The hybrid ran only on its structures, so a level beside a charge of 0 isn't settled here either.", "As the Fermi level rises through the gap, the defect's charge seems to go from +1 to −1. (+1/−1) isn't settled: at a charge of 0, the study in r²SCAN, with self-interaction taken out, traps its hole, and the hybrid binds it less than that study does, and by under 0.6 eV if at all, on a structure from that study. Whatever that state's energy, the charges +1 and −1 cross 0.34 eV above the valence-band top and 4.36 eV below the conduction-band bottom, so the acceptor level is at least that deep. The charge of +1 may not be stable at all, since the state at a charge of 0 may lie lower.", "Counting from the valence-band top, the study from r²SCAN's energies, in the same gap, has (+1/0) unsettled at 0.05 eV; (0/−1) at 0.45 eV. That study's energy at a charge of 0 isn't plain r²SCAN's, whose self-interaction tends to spread a carrier. The trapped hole's energy is taken from its orbital, as calculated in the same structure without that carrier. Not all of that study's levels are settled.", "At a charge of −1, it has 12 O at 3.00 to 3.07 Å and 8 Zr at 3.62 Å, where Ba had 12 O at 2.93 to 3.02 Å and 8 Zr at 3.64 Å. At a charge of +1, it has 11 O at 2.53 to 3.19 Å, where Ba had 12 O at 2.93 to 3.02 Å (of which 1 O is now 3.29 Å away), and lies 0.3 Å off the site, and one O atom has moved 1.4 Å off its site.", "At a charge of +1, HSE06 leaves a force of 0.9 eV/Å, net of any in the perfect cell, on an atom, so that state might gain up to some tenths of an eV by relaxing. With self-interaction taken out, the study in r²SCAN traps a hole 0.45 eV from the valence-band top, at a charge of 0. Methods can differ by half an eV or more on such a carrier, even on one structure.", "These further numbers aren't settled. A state at a charge of 0 isn't counted, since a carrier is bound less than in r²SCAN with its self-interaction taken out. If it is counted, then by HSE06's own states, at +1, 0 and −1, the metastable (0/−1) lies 0.22 eV above the valence-band top.", "HSE06 often makes so wide a gap too narrow, by a few tenths of an eV or, in the widest, by over 2 eV, so levels may lie further from one edge or both than is given, and one just inside the true gap may be missed."]}, "run_times": {"this_property": ["Our DFT code, r²SCAN single point, 2 runs (10 atoms): 7 s (75 k-points) and 11 s (245 k-points) on 4 vCPUs (AMD EPYC).", "Our DFT code, HSE06 single point (10 atoms, 75 k-points): 12 s on 16 vCPUs (AMD EPYC).", "Our DFT code, r²SCAN single point with band energies (10 atoms, 5×5×5 k-mesh, bands at 4 k-points): 5 s on 4 vCPUs (AMD EPYC).", "Our DFT code, r²SCAN DFPT Γ-point phonons, permittivity and Born charges with their ground state (10 atoms, 75 k-points, further k-points of its own for the field's response): 11 s on 16 vCPUs (AMD EPYC).", "pydefect, finite-size charge corrections, 17 runs: 2 to 3 s each on 4 vCPUs, summing to 42 s.", "Its runs, timed or not, include those on the perfect crystal, and the semilocal search for the defect's structures."]}}